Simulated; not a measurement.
{"formula": "CdZnTe2", "space_group": "R3m", "property": "band gap", "method": {"name": "HSE06, without phonons or spin–orbit coupling, but for the values that name the coupling", "program": "dft", "known_error": "In our tests on 150 semiconductors to which it gave 1 to 4 eV, HSE06 missed the measured gap by 0.3 eV on average, and was up to about 1 eV too narrow in ionic ones."}, "notes": ["The change that spin–orbit coupling makes to the gap is from HSE06 made self-consistent with it.", "In our tests on 16 gaps under 4 eV, HSE06 with the coupling was 0.2 eV narrower than measured on average, and it can be 1 eV narrower in an ionic crystal."], "structure": {"cell": {"a": 4.446, "c": 21.933}, "sites": [["Cd", "3a", 0, 0, 0], ["Zn", "3a", 0, 0, 0.4977], ["Te", "3a", 0, 0, 0.128], ["Te", "3a", 0, 0, 0.6176]], "relaxed_in": "r²SCAN+rVV10", "starting_structure": "a calculated one from the Alexandria database"}, "values": {"band_gap_eV": 1.69, "gap_type": "direct", "valence_top_at": "Γ", "conduction_bottom_at": "Γ", "least_direct_gap_eV": 1.69, "band_gap_with_spin_orbit_eV": 1.38, "least_direct_gap_with_spin_orbit_eV": 1.38}, "ground_state": {"method": "r²SCAN+rVV10", "program": "dft", "energy_above_hull_meV_per_atom": 21, "band_gap_eV": 1.24, "band_gap_with_spin_orbit_eV": 0.97, "magnetic_order": "none"}, "notes_on_the_results": {"notes": ["The remaining notes are on the crystal's structure and ground state.", "Another structure of this formula, one from the Materials Project in space group I-42d, lies 18 meV per atom below the crystal."]}, "run_times": {"this_property": ["HSE06 single point with band energies (4 atoms, 108 k-points, bands at 1 k-point): 12 s on 16 vCPUs (AMD EPYC).", "HSE06 single point (4 atoms, 32 k-points): 8 s on 16 vCPUs (AMD EPYC).", "HSE06+SOC single point (4 atoms, 32 k-points): 26 s on 16 vCPUs (AMD EPYC).", "Together these used 12 vCPU-minutes."]}}